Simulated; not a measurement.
{"formula": "KCa4(BO3)3", "space_group": "Ama2", "property": "Bader charges", "method": {"name": "r²SCAN, with Bader's analysis of the density", "program": "our DFT code", "known_error": "In our tests on over 100 crystals, our DFT code's and VASP's mean charges of an element differed by 0.01 e in the median, and by about 0.3 e at most, in perchlorates, where our DFT code's match a calculation with all the electrons."}, "notes": ["A Bader charge is not an oxidation state: in a salt it's usually smaller, and in an alloy it also counts how the atoms share the space.", "Our own script averages the atoms' charges, and gives any maximum of the density on a bond between two like atoms of a non-metal or metalloid to those atoms.", "The remaining notes are on the crystal's structure and ground state.", "The gap in r²SCAN is typically 20 to 30% too narrow, by our tests."], "structure": {"cell": {"a": 10.602, "b": 11.477, "c": 6.508}, "sites": [["K", "4b", 0.25, 0.0812, 0.0005], ["Ca", "4a", 0, 0, 0.469], ["Ca", "4b", 0.25, 0.3468, 0.2413], ["Ca", "8c", 0.0288, 0.2866, 0.6102], ["B", "4a", 0, 0, 0.8963], ["B", "4b", 0.25, 0.1211, 0.4438], ["B", "4b", 0.25, 0.3267, 0.8184], ["O", "4a", 0, 0, 0.1063], ["O", "4b", 0.25, 0.0342, 0.586], ["O", "4b", 0.25, 0.3523, 0.6134], ["O", "8c", 0.0264, 0.3983, 0.2909], ["O", "8c", 0.1376, 0.1657, 0.3636], ["O", "8c", 0.1379, 0.3087, 0.924]], "relaxed_in": "r²SCAN", "starting_structure": "a measured one from the Crystallography Open Database"}, "values": {"mean_charges_e": {"K": 0.83, "Ca": 1.62, "B": 2.39, "O": -1.61}, "mean_basin_volumes_Å3": {"K": 16.9, "Ca": 11.3, "B": 1.6, "O": 14.6}}, "ground_state": {"method": "r²SCAN", "program": "our DFT code", "energy_above_hull_meV_per_atom": 0, "magnetic_order": "none"}, "run_times": {"this_property": ["Our DFT code, r²SCAN single point with Bader charges (34 atoms, 108 k-points): 35 s on 16 vCPUs (AMD EPYC)."]}}